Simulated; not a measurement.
{"formula": "TlLuTe2", "space_group": "R-3m", "property": "point defect", "of": {"defect": "Tl on Lu's site"}, "method": {"name": "DD-RSH-CAM supercell at one k-point, with the atoms held where r²SCAN+rVV10 left them after a search in PBEsol, and corrected for its size", "program": "VASP 6.6.1, with our DFT code for the band gap and the permittivities, and pydefect 0.10.1 for the correction"}, "notes": ["Charges from +2 to −2 were calculated, in a supercell of 48 atoms whose images lie 12.1 Å apart. There, at one mean-value k-point, away from Γ, VASP relaxed twelve defect structures with PBEsol, and then, with r²SCAN+rVV10, the best at each charge that the defect held. A relaxation stops, often at its first step in the second functional, once it is predicted to gain under 4 meV more in the first or 8 meV in the second, and that gain is counted. One that runs out of steps may have up to 50 meV left. The size correction (after Kumagai and Oba) uses a static permittivity of 19 to 23 by axis.", "An electron that might trap itself beside it wasn't sought. Only the nearest neighbours are listed, so longer bonds may be left out.", "The remaining notes are on the crystal's structure and ground state.", "Without spin–orbit coupling, a narrow gap in r²SCAN+rVV10 of a compound of Sb, Te, Hg or Tl can be too wide as well as too narrow.", "With spin–orbit coupling a gap in r²SCAN+rVV10 is usually too narrow, so it needn't be nearer the real one than the gap without."], "caution": "Some of these results are doubtful; see the notes after them.", "values": {"host_band_gap_eV": 1.0, "stable_charges": null, "transition_levels": [{"charges": "0/-1", "above_valence_band_eV": null, "below_conduction_band_eV": null}, {"charges": "-1/-2", "above_valence_band_eV": null, "below_conduction_band_eV": null}]}, "structure": {"cell": {"a": 4.336, "c": 24.289}, "sites": [["Tl", "3a", 0, 0, 0], ["Lu", "3b", 0, 0, 0.5], ["Te", "6c", 0, 0, 0.2369]], "relaxed_in": "r²SCAN+rVV10", "starting_structure": "a calculated one from the Materials Project"}, "ground_state": {"method": "r²SCAN+rVV10", "program": "our DFT code", "energy_above_hull_meV_per_atom": 0, "magnetic_order": "none"}, "notes_on_the_results": {"notes": ["VASP then ran DD-RSH-CAM on one of the defect's structures and on the perfect cell, with the atoms held. Those are the states that were stable in r²SCAN or might become so, and the hybrid hasn't tested any other charge. The valence-band top is the perfect cell's highest level, moved by r²SCAN's step from its k-point to the true top, and the gap of 1.0 eV is DD-RSH-CAM's by our DFT code. These values leave out spin–orbit coupling, which narrows the ground state's gap by 0.14 eV. DD-RSH-CAM's share of exact exchange falls from 100% at short range to 11% at long range, which is the inverse of the crystal's electronic permittivity, and is half way between at 0.4 Å.", "As the Fermi level rises through the gap, the defect's charge seems to go from 0 to −1, then −2. (0/−1) isn't settled: at a charge of 0, a further hole may well be held like the one before it, but this method can't show by how much. (−1/−2) isn't settled: at a charge of −1, its hole might trap itself in so polar a crystal, and no distortion that would trap it was calculated. It isn't known whether the defect can turn positive.", "Counting from the valence-band top, the study from r²SCAN+rVV10's energies, in HSE06's gap of 1.0 eV, has (0/−1) not settled; (−1/−2) not settled. Not all of that study's levels are settled.", "At a charge of −2, it has 6 Te at 3.26 Å, where Lu had 6 Te at 3.03 Å."], "on_the_method": {"known_error": "This sort of defect wasn't checked systematically, but donors' levels deeper than 0.1 eV were 0.4 eV from measured ones on average, and anion vacancies' 0.2 eV."}}, "run_times": {"this_property": ["Our DFT code, r²SCAN DFPT permittivity and Born charges with their ground state (4 atoms, 108 k-points, 500-point k-mesh for the density and further k-points of its own for the field's response): 81 s on 4 vCPUs (Intel Xeon Platinum 8488C).", "Our DFT code, RPA@r²SCAN dielectric matrix at one q-point with its ground state (4 atoms, 4 k-points, 1,183 empty bands, 150 eV screening cutoff): 12 s on 16 vCPUs (Intel Xeon).", "Our DFT code, DD-RSH-CAM single point (4 atoms, 108 k-points): 18 s on 16 vCPUs (Intel Xeon).", "Our DFT code, DD-RSH-CAM's screened stand-in single point with band energies (4 atoms, 108 k-points, bands at 3 k-points): 44 s on 16 vCPUs (Intel Xeon).", "Our DFT code, r²SCAN single point, 2 runs (4 atoms): 6 s (81 k-points) and 7 s (338 k-points) on 4 vCPUs.", "Our DFT code, r²SCAN single point with band energies, 2 runs (4 atoms, 196 k-points): 7 s (bands at 14 k-points) and 10 s (bands at 99 k-points) on 4 vCPUs.", "Our DFT code, HSE06 single point with band energies (4 atoms, 108 k-points, bands at 3 k-points): 43 s on 16 vCPUs (Intel Xeon).", "Our DFT code, r²SCAN single point with band energies (4 atoms, 196 k-points, bands at 4 k-points): 11 s on 4 vCPUs (Intel Xeon).", "Our DFT code, r²SCAN DFPT Γ-point phonons, permittivity and Born charges with their ground state (4 atoms, 108 k-points, 256-point k-mesh for the density and further k-points of its own for the field's response): 3.2 min on 4 vCPUs (Intel Xeon).", "pydefect, finite-size charge corrections, 11 runs: 2 s each on 4 vCPUs (AMD EPYC), summing to 22 s.", "Its runs, timed or not, include those on the perfect crystal, and the semilocal search for the defect's structures."]}}